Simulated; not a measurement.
{"material": "amorphous Ta₂O₅", "defect": "Na in place of Ta", "method": "These results are calculated by density functional theory, in the hybrid HSE06 unless a key names another functional. The film is modelled by 6 periodic cells, with no surface, which were chosen from 8 for a low energy and a wide gap. First the learned potential PET-MAD-S 1.6 quenched them from the melt at about 70 K/ps, with springs to keep hot anions from pairing. r²SCAN then aged each by keeping whichever of over 100 local disturbances lowered it, and r²SCAN+rVV10 relaxed it to zero stress. Plain r²SCAN then relaxed its atoms once more. Each site is a random Ta atom of a cell. The film only relaxes about the defect, and isn't melted or annealed with it, so an impurity that was there during growth may be bonded otherwise. Our plane-wave PAW DFT code relaxed each charge at fixed volume and spin, first in r²SCAN (500 eV) from distorted starts and from the neighbouring charges' structures, and then in HSE06 (450 eV) from the best of those, at Γ. Spin–orbit coupling and zero-point motion are left out. Charged cells have Kumagai and Oba's correction, and vertical levels that of Gake et al., both in our own code, with the film's dielectric constants from perturbation theory in r²SCAN, at Γ in one to three of its cells.", "known_error": "In our tests, mostly on vacancies, H and main-group guests in oxides and nitrides, a site's thermodynamic level in HSE06 moved by 0.05 eV in VASP at the same structures (root mean square), by 0.2 in a cell four times as large, and by 0.2 with 60% more starts, which moved a mean of six sites by 0.1. Most hardly moved, and a few by 1 eV or more. Those starts moved HSE06's vertical levels by 0.4 eV, and formation energies in both HSE06 and r²SCAN by 0.2, apart from two sites in Si₃N₄. Where we compared them, HSE06's gaps of such cells lay from about 1.5 eV under measured ones (SiO₂ and AlN) to about 1 over (Nb₂O₅), so whether a level near an edge is in a real film's gap isn't settled.", "check_against_measurements": "In HSE06, eleven vertical levels in amorphous oxides were 0.9 eV from measured absorption, photoemission and detrapping energies (root mean square), which misses our bar of 0.6, though an absorption also has the attraction that these leave out. The error in a change was 1.2 eV, against 2.1 for predicting none. HSE06's thermodynamic levels in two silicate glasses failed against redox potentials in melts: under 80% of pairs were in order, and changes were worse than predicting none. A melt compensates each charge and these cells don't, and the errors follow the defect's charge, by about 1 eV for each unit.", "definitions": "A level is the Fermi level at which two relaxed charges are equal in energy, whatever barrier lies between them. A vertical level keeps the atoms of its first charge, and has no attraction between electron and hole. Each method's edges are its own highest filled and lowest empty levels of the same cell with nothing added. They can be tail states, and they and the film's own traps can lie on the miscoordinated atoms that a fast quench leaves. U is the level at which a charge gains an electron less that at which it loses one. It is given only at sites where every carrier is on or beside the defect, and the spin on the Na changes in both steps with no bond between anions made or broken, so its mean needn't be the difference of the mean levels. A carrier counts as spread if under about half of it lies in a sphere of 15 atoms' volume. So small a cell can't hold a shallow, hydrogen-like state. A state with no unpaired electron is spin-restricted. Each method has its own state of each charge, which is the lowest that it found, except that one with a spread carrier has to be 0.7 eV lower to count, and one with a carrier trapped elsewhere 0.5 eV. Charges that weren't tried can be lower, as the film itself can trap further carriers. A bond is any contact within 0.45 Å of the covalent radii's sum that no third atom bridges at over 80°. Formation energies have the Fermi level at the method's own valence edge, and exchange atoms with bcc Na and bcc Ta. They leave out what the glass itself gained, where undoing the defect shows a gain. If the Na held all the change, its formal valence would be the charge plus 5. An atom's spin or share is that in its Voronoi cell.", "charges_tried": ["−2", "−3", "−4"], "site": "2 of 6", "place_angstrom": [5.12, 9.08, 9.89], "bonds_of_the_Ta_that_was_there_in_r2scan": "O at 1.84, O at 1.90, O at 1.92, O at 1.94, O at 2.08 Å", "the_host_cells_atoms_by_number_of_bonds_in_r2scan": {"O": {"2": 39, "3": 36}, "Ta": {"5": 3, "6": 19, "7": 7, "8": 1}}, "structure_before_relaxing_made_from_the_r2scan_host": {"lattice_angstrom": [[10.972, 0.326, 0.178], [0.326, 10.692, 0.306], [0.178, 0.302, 11.403]], "positions_angstrom": {"O1": [9.12, 1.11, 5.41], "O2": [6.64, 9.66, 9.04], "O3": [6.94, 6.23, 7.43], "O4": [2.41, 11.3, 6.2], "O5": [-0.69, 6.85, 5.86], "O6": [0.71, 10.57, 8.87], "O7": [4.7, 2.61, 10.35], "O8": [5.0, 7.22, 8.99], "O9": [5.05, 10.96, 4.93], "O10": [4.13, 5.21, 5.41], "O11": [1.78, 2.2, 9.85], "O12": [7.24, 2.14, 0.61], "O13": [6.12, 8.64, 3.87], "O14": [2.3, 6.56, 7.61], "O15": [3.1, 6.68, 10.69], "O16": [1.21, -0.17, 0.06], "O17": [9.2, 5.9, 4.28], "O18": [11.85, 8.94, 10.78], "O19": [10.72, 2.73, 11.84], "O20": [6.11, 3.66, 3.48], "O21": [3.36, 7.73, 4.37], "O22": [10.75, 1.38, 3.61], "O23": [0.74, 7.41, 3.54], "O24": [1.09, 4.45, 0.43], "O25": [10.9, 8.22, 8.24], "O26": [6.83, 5.93, 4.72], "O27": [7.34, 10.65, 6.46], "O28": [9.76, 2.86, 9.66], "O29": [2.49, 4.42, 9.53], "O30": [5.36, 8.13, 11.57], "O31": [5.08, 6.54, 2.51], "O32": [4.83, 9.87, 7.11], "O33": [9.37, 0.71, 1.64], "O34": [8.5, 4.32, 6.14], "O35": [7.92, 8.31, 6.05], "O36": [9.06, 9.84, 4.25], "O37": [0.17, 4.16, 8.31], "O38": [1.68, 2.04, 1.8], "O39": [10.62, 2.53, 6.91], "O40": [9.73, 5.13, 11.0], "O41": [7.64, 4.14, 8.94], "O42": [5.32, 7.67, 6.09], "O43": [-1.21, 10.54, 10.7], "O44": [2.3, 7.06, 1.43], "O45": [9.37, 5.84, 7.84], "O46": [1.03, 5.11, 5.94], "O47": [9.27, 8.24, 10.52], "O48": [0.05, 4.51, 2.79], "O49": [8.17, 2.11, 7.61], "O50": [3.13, 0.96, 8.37], "O51": [4.05, 9.06, 2.14], "O52": [7.53, 6.54, 10.31], "O53": [1.52, 9.93, 2.88], "O54": [2.13, 5.14, 3.78], "O55": [3.35, 3.11, 3.4], "O56": [2.87, 3.1, 7.06], "O57": [10.34, 6.9, 1.13], "O58": [4.72, 1.64, 1.7], "O59": [1.23, 2.74, 4.7], "O60": [5.44, 5.37, 10.97], "O61": [3.26, 9.29, 9.56], "O62": [6.61, 10.23, 1.36], "O63": [3.38, 4.55, 1.39], "O64": [5.05, 10.72, 10.9], "O65": [4.38, 2.5, 5.35], "O66": [4.72, 4.62, 8.47], "O67": [7.19, 1.25, 9.94], "O68": [7.52, 7.62, 1.45], "O69": [7.94, 5.13, 1.75], "O70": [11.21, 10.17, 6.13], "O71": [0.66, 6.06, 9.71], "O72": [6.82, 1.14, 3.43], "O73": [8.72, 3.01, 3.49], "O74": [9.09, 10.19, 8.16], "O75": [5.35, 1.66, 7.69], "Ta76": [2.46, 8.34, 2.86], "Ta77": [4.45, 6.31, 12.17], "Ta78": [7.82, 4.61, 3.48], "Ta79": [0.24, 5.82, 4.24], "Ta80": [0.33, 6.09, 7.58], "Ta81": [2.77, 3.79, 5.21], "Ta82": [5.98, 8.61, 1.94], "Ta83": [0.95, 6.64, -0.04], "Ta84": [8.39, 6.34, 6.15], "Ta85": [1.78, 3.88, 2.24], "Ta86": [0.42, 0.71, 1.55], "Ta87": [5.6, 1.16, 0.05], "Ta88": [11.29, 4.23, 10.46], "Ta89": [8.83, 1.56, -0.27], "Ta90": [9.37, 9.85, 6.15], "Ta91": [8.78, 6.74, 11.74], "Ta92": [8.68, 1.03, 3.46], "Ta93": [0.26, 1.14, 5.36], "Ta94": [10.26, 9.46, 9.58], "Ta95": [5.11, 2.06, 3.51], "Ta96": [3.45, 2.87, 8.94], "Ta97": [7.32, 11.47, 8.37], "Ta98": [3.45, 6.04, 8.92], "Ta99": [6.5, 5.53, 9.11], "Ta100": [6.09, 9.38, 5.7], "Ta101": [3.84, 0.93, 6.44], "Ta102": [4.97, 6.63, 4.59], "Ta103": [2.15, 10.82, 9.91], "Ta104": [9.28, 3.69, 7.79], "Na105": [5.12, 9.08, 9.89]}}, "gap_in_hse06_ev": 4.84, "gap_in_r2scan_ev": 3.73, "levels": [{"charges": "−2/−3", "above_valence_edge_in_hse06_ev": 2.35, "below_conduction_edge_in_hse06_ev": 2.5, "above_valence_edge_in_r2scan_ev": 1.39, "notes_on_hse06": ["Here the spin changes on the atoms beside the Na, and hardly on the Na itself."]}, {"charges": "−3/−4", "above_valence_edge_in_hse06_ev": 1.42, "below_conduction_edge_in_hse06_ev": 3.42, "above_valence_edge_in_r2scan_ev": 0.73, "notes_on_hse06": ["Here the spin changes on the atoms beside the Na, and hardly on the Na itself."]}, {"charges": "−2/−4", "above_valence_edge_in_hse06_ev": 1.89, "below_conduction_edge_in_hse06_ev": 2.96, "above_valence_edge_in_r2scan_ev": 1.06}], "vertical_levels": [{"from_charge": "−3", "to_charge": "−4", "above_valence_edge_in_hse06_ev": 3.61, "below_conduction_edge_in_hse06_ev": 1.23}], "states_in_hse06": [{"charge": "−2", "unpaired_electrons": 0, "carriers": "on or beside the defect", "lowest_of_the_charges_tried_at_fermi_levels": "below 1.89 eV", "formation_energy_in_r2scan_ev": 11.55, "correction_included_in_hse06_ev": 0.73, "bonds_of_the_added_Na": "O at 2.16, O at 2.21, O at 2.23, O at 2.28, O at 2.46, O at 2.57 Å", "new_bonds_between_anions": ["O2–O32 at 1.43 Å"], "unpaired_electrons_tried_in_either_method": [0, 2], "starts": {"HSE06": 3, "r²SCAN": 24}, "largest_force_ev_per_angstrom": 0.019, "relaxed_positions_of_atoms_that_moved_over_0.15_angstrom": {"O2": [6.01, 9.51, 7.82], "O6": [0.79, 10.52, 9.08], "O7": [4.77, 2.67, 10.17], "O8": [5.04, 7.06, 8.9], "O11": [1.79, 2.33, 9.93], "O12": [7.18, 1.97, 0.06], "O16": [1.06, -0.21, 0.09], "O18": [11.72, 8.88, 10.87], "O19": [10.76, 2.83, 11.94], "O27": [7.48, 10.67, 6.23], "O29": [2.4, 4.52, 9.44], "O30": [5.29, 8.07, 11.77], "O43": [-1.47, 10.66, 10.49], "O49": [8.18, 2.04, 7.91], "O51": [4.05, 9.09, 2.32], "O61": [3.11, 9.1, 9.58], "O62": [6.43, 10.16, 1.24], "O64": [4.23, 11.01, 11.2], "O67": [6.41, 0.42, 9.68], "O74": [8.97, 10.03, 8.11], "O75": [5.49, 1.57, 7.36], "Ta87": [5.27, 0.93, -0.12], "Ta97": [7.35, 11.34, 8.23], "Ta101": [3.82, 1.09, 6.42], "Ta103": [2.46, 10.67, 10.03], "Na105": [5.32, 9.1, 9.87]}}, {"charge": "−3", "unpaired_electrons": 1, "carriers": "on or beside the defect", "formation_energy_in_r2scan_ev": 12.94, "correction_included_in_hse06_ev": 1.23, "bonds_of_the_added_Na": "O at 2.22, O at 2.24, O at 2.25, O at 2.25, O at 2.46, O at 2.63 Å", "atoms_with_most_spin": [{"atom": "O2", "spin": 0.79, "from_the_added_atom_angstrom": 2.2, "bonds": "Ta at 2.12, Ta at 2.18, Na at 2.25 Å"}, {"atom": "O32", "spin": 0.17, "from_the_added_atom_angstrom": 3.0, "bonds": "Ta at 1.91, Ta at 1.95 Å"}], "other_minima": [{"uncorrected_energy_over_this_in_hse06_ev": 0.16, "unpaired_electrons": 1}, {"uncorrected_energy_over_this_in_hse06_ev": 0.93, "unpaired_electrons": 1}], "unpaired_electrons_tried_in_either_method": [1], "starts": {"HSE06": 3, "r²SCAN": 17}, "largest_force_ev_per_angstrom": 0.033, "relaxed_positions_of_atoms_that_moved_over_0.15_angstrom": {"O2": [6.51, 9.32, 7.89], "O6": [0.8, 10.5, 9.07], "O7": [4.76, 2.65, 10.16], "O8": [5.04, 7.05, 8.91], "O12": [7.17, 1.96, 0.06], "O16": [1.07, -0.23, 0.07], "O18": [11.73, 8.86, 10.86], "O27": [7.48, 10.7, 6.17], "O30": [5.29, 8.08, 11.78], "O32": [4.61, 9.84, 6.98], "O43": [-1.48, 10.65, 10.46], "O49": [8.19, 2.01, 7.9], "O51": [4.03, 9.08, 2.32], "O61": [3.13, 9.08, 9.58], "O62": [6.4, 10.16, 1.27], "O64": [4.22, 11.01, 11.2], "O67": [6.4, 0.42, 9.69], "O72": [6.86, 1.14, 3.27], "O74": [9.03, 10.06, 8.07], "O75": [5.47, 1.53, 7.37], "Ta87": [5.25, 0.92, -0.11], "Ta97": [7.33, 11.31, 8.24], "Ta103": [2.47, 10.64, 10.02], "Na105": [5.36, 9.08, 9.8]}}, {"charge": "−4", "unpaired_electrons": 0, "lowest_of_the_charges_tried_at_fermi_levels": "above 1.89 eV", "formation_energy_in_r2scan_ev": 13.68, "correction_included_in_hse06_ev": 1.61, "bonds_of_the_added_Na": "O at 2.22, O at 2.22, O at 2.23, O at 2.23, O at 2.44, O at 2.67 Å", "other_minima": [{"uncorrected_energy_over_this_in_hse06_ev": 0.08, "unpaired_electrons": 0}], "unpaired_electrons_tried_in_either_method": [0], "starts": {"HSE06": 2, "r²SCAN": 10}, "largest_force_ev_per_angstrom": 0.037, "relaxed_positions_of_atoms_that_moved_over_0.15_angstrom": {"O1": [9.13, 1.68, 5.29], "O2": [6.49, 9.3, 7.87], "O3": [6.95, 6.0, 7.4], "O4": [2.4, 11.45, 5.93], "O5": [-0.9, 7.32, 5.43], "O6": [0.81, 10.57, 9.13], "O7": [4.73, 2.6, 10.15], "O8": [5.08, 6.98, 8.92], "O9": [5.2, 10.99, 4.91], "O12": [7.15, 1.9, 0.07], "O13": [6.04, 8.52, 3.97], "O16": [1.08, -0.25, 0.12], "O17": [9.17, 5.71, 4.34], "O18": [11.76, 8.87, 10.9], "O19": [10.75, 2.83, 11.97], "O22": [10.8, 1.54, 3.57], "O25": [11.19, 8.35, 8.24], "O27": [7.64, 10.53, 6.09], "O28": [9.85, 2.84, 9.83], "O29": [2.32, 4.49, 9.38], "O30": [5.33, 8.06, 11.78], "O32": [4.37, 9.77, 6.78], "O34": [8.74, 4.34, 6.48], "O35": [7.75, 8.14, 5.91], "O36": [9.28, 9.98, 4.19], "O37": [-0.14, 4.27, 8.39], "O39": [10.75, 2.34, 7.19], "O43": [-1.49, 10.6, 10.49], "O45": [9.41, 6.57, 7.74], "O46": [0.67, 5.39, 6.02], "O49": [8.2, 1.76, 7.87], "O51": [4.05, 9.11, 2.29], "O55": [3.27, 2.98, 3.41], "O59": [1.07, 2.99, 4.87], "O61": [3.12, 9.07, 9.58], "O62": [6.39, 10.17, 1.33], "O63": [3.36, 4.68, 1.58], "O64": [4.21, 10.97, 11.2], "O67": [6.39, 0.32, 9.74], "O68": [7.63, 7.76, 1.45], "O69": [7.76, 5.3, 1.64], "O70": [11.07, 10.37, 6.13], "O72": [6.89, 1.19, 3.29], "O73": [8.67, 3.12, 3.07], "O74": [9.13, 9.89, 8.03], "O75": [5.53, 1.28, 7.3], "Ta78": [7.71, 4.66, 3.31], "Ta80": [0.33, 6.15, 7.79], "Ta87": [5.26, 0.9, -0.11], "Ta89": [8.91, 1.5, -0.12], "Ta90": [9.43, 9.44, 5.98], "Ta91": [8.8, 6.9, 11.65], "Ta92": [8.75, 1.2, 3.56], "Ta94": [10.43, 9.56, 9.5], "Ta96": [3.3, 2.91, 8.96], "Ta97": [7.29, 10.96, 8.26], "Ta100": [6.07, 9.33, 5.89], "Ta103": [2.5, 10.64, 10.06], "Ta104": [9.21, 3.3, 7.95], "Na105": [5.33, 9.02, 9.76]}}]}